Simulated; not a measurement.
{"formula": "IrSi", "space_group": "Pnma", "property": "a structure, formation energy and energy above competing phases from up to four learned potentials", "method": {"name": "a look by learned potentials, starting from the crystal as relaxed in r²SCAN", "program": "UPET 0.3.1; MACE 0.3.16; ASE 3.30", "run_in": "the learned potential PET-MAD", "as_run": ["Learned potentials relaxed the crystal again, with its symmetry kept, so the structure and all values here come from their relaxations and not from DFT's. They give no moments and no gap. This is PET-MAD's structure."], "in_general": "Up to four learned potentials, and not DFT, relax the crystal, its elements and its likeliest competing phases: PET-MAD 1.6 and PET-OMATPES, which learned r²SCAN, and PET-OMat and MACE-MPA-0, which learned PBE. The first that suits it gives the values. None has dispersion or tells magnetic orders apart. For nine in ten dense, nonmagnetic crystals, volume was within 1% of r²SCAN's, and energy above competing phases within 25 meV per atom. ASE relaxes each structure, and our own scripts compare their energies. A gas is taken as a solid, with a fixed correction to r²SCAN's gas in the potentials that learned that functional."}, "notes": ["potential | learned from | space group | volume (Å³ per atom) | formation energy (eV per atom) | height above the lowest mixture (meV per atom)", "Fixed settings of the potentials' relaxations of a crystal and its competing phases, unless a run says otherwise: BFGS moves the atoms and the cell together, in steps of up to 0.15 Å, until the forces are under 0.003 eV/Å or ten energies in a row lie within 0.04 meV per atom. It stops after 300 steps, or fewer in a cell of over 20 atoms, and has then settled only if its energy moved by under 2 meV per atom in the last fifth of those steps."], "values": {"volume_in_a_learned_potential_at_its_own_relaxed_structure_in_Å³_per_atom": 14.4, "formation_energy_in_a_learned_potential_at_its_own_relaxed_structures_in_eV_per_atom": -0.743, "energy_above_competing_phases_in_a_learned_potential_at_its_own_relaxed_structures_in_meV_per_atom": -56}, "structure": {"cell": {"a": 5.542, "b": 3.25, "c": 6.272}, "sites": [["Ir", "4c", 0.0012, 0.25, 0.2053], ["Si", "4c", 0.1813, 0.25, 0.563]], "relaxed_in": "r²SCAN", "starting_structure": "a measured one from the Crystallography Open Database"}, "notes_on_the_results": {"notes": ["Learned potentials relaxed the crystal again, with its symmetry kept, so the structure and all values here come from their relaxations and not from DFT's. They give no moments and no gap. This is PET-MAD's structure.", "Relaxed IrSi: space group Pnma, 8 atoms in the primitive cell, 14.40 Å³ per atom, 12.70 g/cm³", "{\"group\": \"Pnma\", \"cell\": {\"a\": 5.449, \"b\": 3.424, \"c\": 6.174}, \"sites\": [[\"Ir\", \"4c\", -0.0037, 0.25, 0.2083], [\"Si\", \"4c\", 0.182, 0.25, 0.5725]]}", "Neighbours: Ir has 6 Si at 2.39 to 2.59 Å and 4 Ir (2 at 2.77 and 2 at 3.09 Å). Si has 6 Ir at 2.39 to 2.59 Å and 2 Si at 2.77 Å.", "PET-MAD | r²SCAN | Pnma | 14.40 | −0.743 | −56", "PET-OMATPES | r²SCAN | Pnma | 14.17 | −0.721 | −40", "PET-OMat | PBE | Pnma | 14.52 | −0.692 | −44", "MACE-MPA-0 | PBE | Pnma | 14.40 | −0.706 | −69", "Each potential's energies are on its own scale. It relaxed the elements too, and the listed phases that were likeliest to compete: 3 compounds of other formulas. In PET-MAD the energy above these competing phases is −56 meV per atom, which is the height above the mixture.", "In each potential, the lowest mixture is 64% Ir₄Si₅ (from the Materials Project, space group P2_1/m) and 36% Ir₃Si₂ (structure by analogy, space group P-3m1), by atoms.", "Relaxing the crystal took 17 steps in PET-MAD, 16 steps in PET-OMATPES (from PET-MAD's result), 15 steps in PET-OMat and 15 steps in MACE-MPA-0."]}, "run_times": {"this_calculation": ["The learned potentials MACE-MPA-0, PET-MAD, PET-OMat and PET-OMATPES, relaxation in each, 8 runs: from 21 s (8 atoms) to 36 s (28 atoms) on 4 vCPUs, summing to 3.7 min."]}}